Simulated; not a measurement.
{"formula": "Sr2CoTeO6", "space_group": "P-1", "property": "band gap and magnetic moments under pressure", "method": {"name": "r²SCAN+U (U = 2.3 eV on Co), from cells of slightly less and more volume with the shape and atoms relaxed, at 0 K", "program": "dft", "known_error": "In our tests of r²SCAN on nine mostly stiff crystals without moments, the gap's dE/d ln V was on average 1.0 eV from the measured one and its dE/dP 7 meV per GPa, though a soft crystal's error per GPa can be many times that, and those tests say nothing of a magnet's slopes."}, "notes": ["The slopes leave out spin–orbit coupling, which can change them.", "The remaining notes are on the crystal's structure and ground state.", "In our tests on oxides, the gap in r²SCAN with a U missed measured ones by 0.5 eV on average, and was about as often too wide as too narrow.", "r²SCAN+U can choose the wrong magnetic order, or give one to a crystal that really has none.", "With a U, an order of the d orbitals can distort a crystal far more than it really does."], "caution": "Some of these results are doubtful; see the notes after them.", "values": {"gap_slope_with_pressure_meV_per_GPa": null, "gap_slope_with_log_volume_eV": null, "least_direct_gap_slope_with_log_volume_eV": null, "log_moment_slope_with_log_volume": null, "hydrostatic_bulk_modulus_GPa": null}, "structure": {"cell": {"a": 5.603, "b": 5.613, "c": 5.614, "alpha": 60.35, "beta": 60.73, "gamma": 60.29}, "sites": [["Sr", "2i", 0.2481, 0.2507, 0.2528], ["Co", "1a", 0, 0, 0], ["Te", "1h", 0.5, 0.5, 0.5], ["O", "2i", 0.2196, 0.3017, 0.7203], ["O", "2i", 0.2454, 0.7829, 0.6956], ["O", "2i", 0.3176, 0.7368, 0.2037]], "relaxed_in": "r²SCAN+U (U = 2.3 eV on Co)", "starting_structure": "a calculated one from the Alexandria database"}, "ground_state": {"method": "r²SCAN+U", "program": "dft", "energy_above_hull_meV_per_atom": 0, "band_gap_eV": 2.44, "band_gap_with_spin_orbit_eV": 2.45, "magnetic_order": "antiferromagnetic"}, "notes_on_the_results": {"notes": ["Under pressure the cell has a strain that costs next to nothing, so no slope is given.", "Its elastic constants didn't settle whether the structure is mechanically stable, and these results are for it with its symmetry kept.", "The remaining notes are on the crystal's structure and ground state.", "The crystal's relaxation began in space group C2/m with 10 atoms in the primitive cell, and didn't keep that symmetry."]}, "run_times": {"this_property": ["r²SCAN+U relaxation in a fixed cell, 7 runs (20 atoms, 150 k-points, spin-polarised): from 24 s (1 step) to 2.1 min (8 steps) on 16 vCPUs (AMD EPYC), summing to 9.0 min."]}}